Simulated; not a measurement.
{"material": "amorphous Mo₇₂B₂₈", "nominal_atomic_percent": {"B": 28.0, "Mo": 72.0}, "how_its_cells_were_made": "The learned potential PET-MAD-S 1.6 cooled 6 melts of about 100 atoms (starting temperature 3700 to 4100 K) at 100 to 110 K/ps, with its pressure corrected to DFT's, to 45% of their starting temperature, and then to 300 K in a few ps. VASP, in r²SCAN at one k-point, without spin, then relaxed each glass's atoms and volume at 0 K. So fast a quench leaves more disorder than a real glass has, and the composition may really crystallise or unmix.", "cells": 6, "density": {"method": "The volume that VASP's r²SCAN gave after the learned potential's quench.", "known_error": "Against 31 measured amorphous metals it was 3% high on average, and its root-mean-square error in a change was 9%.", "g_per_cm3": 9.06}, "resistivity": {"method": "Calculated by the Kubo–Greenwood formula, in r²SCAN without spin, by our plane-wave PAW DFT code, at 500 eV on a shifted 3×3×3 mesh. The formula's delta function is broadened to a half-width of 0.1 eV at 1/e of its height. The cells' conductivities are averaged over the axes and then over the cells. The structure is VASP's relaxed one, with no thermal motion, so the temperature enters only by the Fermi function. Spin–orbit coupling, localisation beyond the cell, and a real sample's impurities, voids and surfaces are left out.", "known_error": "It narrowly missed our bar on 93 measured amorphous metals with under 40% of Mn, Fe and Co. It was about 10% low on average, and the root-mean-square error of the logarithm was 26% (32% among films), against 53% for one constant. By a split made afterwards, the 71 that are based on transition metals give 21% against 28%, with 83% of clearly different pairs in the right order, where our bar is 85%. All ten that measure over 300 µΩ cm came out at 0.4 to 0.7 of that. Only one of the 93 held nitrogen, and none was a boride or phosphide of an early transition metal.", "numerical_tests": "In tests on other cells, a 4×4×4 mesh moved seven resistivities by −2 to +7%. In PBEsol, 200 atoms moved three glasses' by about 1%, and raised a better conductor's by 19%. Our own sum on VASP's matrix elements agreed within 3% in three cells, in r²SCAN and PBEsol.", "cautions": ["Some of these results are doubtful; see the notes after them."], "at_300_k_microohm_cm": 141.0, "its_standard_error_over_the_cells": 3.0, "by_cell_microohm_cm": {"1": 143.0, "2": 133.0, "3": 134.0, "4": 152.0, "5": 146.0, "6": 142.0}, "at_other_broadenings_microohm_cm": {"0.05 eV": 148.0, "0.2 eV": 135.0, "0.4 eV": 128.0}, "notes_on_the_results": {"cautions": ["In cells 1, 2, 4, 5 and 6, the program found no broadening at which the conductivity is level at 300 K.", "Among the checked alloys that were calculated at 100 to 200 µΩ cm, one constant did as well as this method (22%), so a small difference from another such alloy may not be real."]}}, "thermal_conductivity": {"method": "The electrons' part is from the same Kubo–Greenwood sums, in r²SCAN without spin, by our plane-wave PAW DFT code. The vibrations' part is by the harmonic theory of Allen and Feldman, in r²SCAN without spin, by our plane-wave PAW DFT code. That relaxed the atoms of cells 1 and 2 again, and found the force constants by perturbation theory, at 500 eV and Γ with the levels smeared by 0.2 eV. They were interpolated to 4×4×4 wavevectors, and the theory's delta function was given a standard deviation of 0.69 meV. The structure is frozen at every temperature. Anharmonicity and the long free paths of sound waves are left out.", "known_error": "It failed our check on 17 totals from laboratories, with a root-mean-square error of the logarithm of 44%, against 42% for a guess from one resistivity for all. Without one paper's three Fe–Sn films, whose values are indirect, those are 27 and 39%. By a split made afterwards, the seven non-magnetic ones, all bulk glasses of Zr or Pd, give 9 and 15%, but are too few to judge by. The electrons' part has the resistivity's error. In five non-magnetic glasses the vibrations' part was 0.4 to 0.8 of what the measured total leaves after the Wiedemann–Franz law. Only room temperature was compared.", "total_at_300_k_w_per_m_k": 5.99, "electrons_part_at_300_k_w_per_m_k": 5.27, "their_lorenz_number_v2_per_k2": 2.48e-08, "vibrations_part_at_300_k_w_per_m_k": 0.73, "total_by_temperature_w_per_m_k": {"100 K": 2.26, "150 K": 3.23, "200 K": 4.16, "250 K": 5.08, "300 K": 5.99, "400 K": 7.84, "500 K": 9.7, "600 K": 11.6}}, "thermopower": {"method": "The same Kubo–Greenwood sums, in r²SCAN without spin, by our plane-wave PAW DFT code.", "known_error": "It isn't converged in the mesh or the broadening, and halving or doubling that flipped its sign in about a third of 270 alloys. In three papers' nine glasses, eight of them based on Ca or Ga, its sign was right, and its root-mean-square error was 4 µV/K, against 6 for guessing zero. It didn't follow their changes with composition.", "at_300_k_microvolt_per_k": 0.2, "its_standard_error_over_the_cells": 1.0, "at_other_broadenings_microvolt_per_k": {"0.05 eV": 0.1, "0.2 eV": -0.3}}, "density_of_states": {"method": "Our sums over the same levels, in r²SCAN without spin, by our plane-wave PAW DFT code, each broadened by exp(−x²/s²) with s = 0.15 eV, and counting both spins.", "known_error": "It wasn't checked against measurements. A measured Sommerfeld coefficient is larger than the bare one, by the electrons' coupling to vibrations and spins.", "at_the_fermi_level_per_ev_and_atom": 0.57, "bare_sommerfeld_coefficient_mj_per_k2_and_mole_of_atoms": 1.3, "by_depth_below_the_fermi_level_per_ev_and_atom": {"0.5 eV": 0.63, "1 eV": 0.72, "1.5 eV": 0.8, "2 eV": 0.89, "2.5 eV": 0.95, "3 eV": 0.98, "3.5 eV": 0.98, "4 eV": 0.86, "4.5 eV": 0.7, "5 eV": 0.58, "5.5 eV": 0.48, "6 eV": 0.31, "6.5 eV": 0.01, "7 eV": 0.07, "7.5 eV": 0.15, "8 eV": 0.14}}, "thermodynamics": {"method": "Our harmonic sums over the modes of cells 1 and 2, in r²SCAN without spin, by our plane-wave PAW DFT code, at constant volume and with no part for electrons or spins.", "known_error": "They weren't checked against measurements. They leave out anharmonicity, expansion, the glass transition and the configurational entropy.", "heat_capacity_j_per_g_k": {"100 K": 0.156, "150 K": 0.214, "200 K": 0.25, "250 K": 0.275, "300 K": 0.291, "400 K": 0.312, "500 K": 0.323, "600 K": 0.329}, "vibrational_entropy_at_300_k_j_per_k_and_mole_of_atoms": 25.3, "zero_point_energy_mev_per_atom": 51.2}, "run_times": ["r²SCAN ground state and Kubo–Greenwood sums in our DFT code, 6 runs (100 atoms): 160 to 209 s each on 16 vCPUs (AMD EPYC).", "r²SCAN relaxation, perturbation theory and Allen–Feldman sums in our DFT code, 2 runs (100 atoms): 496 to 545 s each on 16 vCPUs (AMD EPYC)."]}